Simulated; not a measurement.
{"formula": "RbTaSBr4", "space_group": "C2", "property": "relaxed structure and formation energy", "method": {"name": "r²SCAN+rVV10", "program": "dft"}, "notes": ["The values with spin–orbit coupling rest on a further run, with no atom moved. All the others leave it out.", "The hull is built from a list of measured and predicted phases of these elements, in the same method. Most of those were relaxed by a learned potential and then loosely by DFT, which in a few left the potential's cell as it was.", "In our tests the cohesive energies of 22 transition metals missed by 0.4 eV per atom on average, and a compound carries its elements' errors in proportion.", "A label such as Br1 counts that element's sites, in the structure's order.", "The formation energy is relative to bcc Rb, bcc Ta, orthorhombic S₈ and solid Br₂.", "Our list of phases has no other structure of this formula, so none was compared.", "The gap of a halide in r²SCAN+rVV10 is typically 25 to 35% too narrow, by our tests."], "structure": {"cell": {"a": 12.012, "b": 5.156, "c": 7.323, "beta": 109.76}, "sites": [["Rb", "2a", 0, 0, 0], ["Ta", "2b", 0, 0.4178, 0.5], ["S", "2b", 0, 0.9983, 0.5], ["Br", "4c", 0.1487, 0.5061, 0.3335], ["Br", "4c", 0.1608, 0.5075, 0.8228]], "relaxed_in": "r²SCAN+rVV10", "before_relaxation": {"source": "a calculated one, made by putting other elements into a structure from the Materials Project or the Crystallography Open Database and relaxing it with the learned potential PET-OMat", "space_group": "C2", "cell": {"a": 14.324, "b": 5.169, "c": 7.553, "beta": 106.43}, "sites": [["Rb", "2a", 0, 0, 0], ["Ta", "2b", 0, 0.4155, 0.5], ["S", "2b", 0, 0.9942, 0.5], ["Br", "4c", 0.1257, 0.5028, 0.3263], ["Br", "4c", 0.1329, 0.5033, 0.8007]]}}, "values": {"formation_energy_eV_per_atom": -1.34, "energy_above_hull_meV_per_atom": 24, "cohesive_energy_eV_per_atom": 3.94, "band_gap_eV": 2.23, "gap_is_direct": false, "least_direct_gap_eV": 2.39, "density_g_per_cm3": 4.81, "volume_Å3_per_atom": 30.49, "magnetic_order": "none", "formation_energy_with_spin_orbit_eV_per_atom": -1.336, "band_gap_with_spin_orbit_eV": 2.17, "least_direct_gap_with_spin_orbit_eV": 2.34, "dimensions_of_bonding": 3, "is_polar": true, "nearest_neighbours_Å": {"Ta–S": 2.16, "Ta–Br": 2.52, "Rb–Br": 3.56}, "neighbours": {"Rb": "10 Br at 3.56 to 3.84 Å and 2 S at 3.66 Å [RbBr₁₀S₂ cuboctahedron]", "Ta": "2 S at 2.16 and 2.99 Å and 4 Br (2 at 2.52 and 2 at 2.54 Å) [TaS₂Br₄ octahedron, uneven bonds, angles 80 to 100°]", "S": "2 Ta at 2.16 and 2.99 Å (180° apart) and 2 Rb at 3.66 Å", "Br1": "1 Ta at 2.52 Å and 2 Rb at 3.56 and 3.61 Å", "Br2": "1 Ta at 2.54 Å and 3 Rb (1 at 3.68, 1 at 3.74 and 1 at 3.84 Å)"}, "lowest_mixture_of_other_formulas": [{"formula": "RbTaBr6", "space_group": "C2/c", "share_of_atoms": 0.49, "formation_energy_eV_per_atom": -1.334, "structure_is_from": "OQMD"}, {"formula": "Rb2TaSBr5", "space_group": "I4mm", "share_of_atoms": 0.367, "formation_energy_eV_per_atom": -1.518, "structure_is_from": "Alexandria"}, {"formula": "TaS3", "space_group": "P2_1/m", "share_of_atoms": 0.082, "formation_energy_eV_per_atom": -0.964, "structure_is_from": "the Materials Project"}, {"formula": "TaS2", "space_group": "P6_3/mmc", "share_of_atoms": 0.061, "formation_energy_eV_per_atom": -1.209, "structure_is_from": "the Materials Project"}], "energy_above_that_mixture_meV_per_atom": 24}, "notes_on_the_results": {"notes": ["DFT reaches this structure both by itself and after a learned potential has taken the relaxation's first steps. No distortion of lower symmetry was looked for, except any that an order of spins or orbitals brings, so the crystal may be unstable against one.", "Through its 2 S and 4 Br, Ta shares corners with 2 Ta (Ta–S–Ta 180°). That count leaves out Rb.", "The crystal's strongest bonds, judged by their lengths, formed layers before its relaxation, and now form a three-dimensional network. A bond that joins them, Rb–Br, has shortened from 5.04 to 3.84 Å.", "No moments survive from a start with parallel spins.", "The band gap is indirect, from a point near k = (0.12, 0.58, −0.08) to the zone-boundary point k = (1, 0, 0). The least direct gap lies at a point near k = (1, 0.39, 0). Here k is in the reciprocal axes of the conventional cell."], "on_the_method": {"known_error": "On compounds with a large volume per atom in our tests, it missed measured formation enthalpies by 0.06 eV per atom and volumes by 1.7% on average. Its competing phases and elements may have used any of our builds. Put on one zero, their energies agreed within 0.13 meV per atom in nine of ten, but about one magnetic run in fifty ended in another state."}}, "run_times": {"relaxation_and_ground_state": ["r²SCAN+rVV10 single point, 4 runs (7 atoms): from 8 s (36 k-points) to 16 s (200 k-points) on 4 vCPUs, summing to 56 s.", "r²SCAN+rVV10 relaxation, 4 runs (7 atoms): from 14 s (36 k-points, 6 steps) to 53 s (45 k-points, 9 steps) on 4 vCPUs (Intel Xeon), summing to 2.2 min.", "r²SCAN+rVV10 single point with band energies, 3 runs (7 atoms, 48 k-points): from 9 s (bands at 15 k-points) to 20 s (bands at 88 k-points) on 4 vCPUs, summing to 39 s.", "r²SCAN+rVV10+SOC single point with band energies (7 atoms, 36 k-points, bands at 13 k-points): 8 s on 16 vCPUs (AMD EPYC).", "Together these used 17 vCPU-minutes."]}}